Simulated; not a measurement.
{"formula": "Sr2LaGaO5", "space_group": "Fmmm", "property": "point defect", "of": {"defect": "Li on Sr's site", "site": ["Sr", "8g", 0.1734, 0, 0]}, "method": {"name": "r²SCAN supercell at one k-point, searched from several starting structures in PBEsol, corrected for its size, and set against HSE06's band edges", "program": "VASP 6.6.1, with our DFT code for the band edges and the permittivity, and pydefect 0.10.1 for the correction", "known_error": "Twenty-four acceptors' levels were 0.26 eV from measured ones on average, and mostly too deep, and localised holes were up to 0.8 eV too deep; formation energies were 0.5 eV off for Schottky and Frenkel pairs, nearly all in halides, and a like calculation of neutral oxygen vacancies was 0.8 eV off."}, "notes": ["Charges from +1 to −1 were calculated, in a supercell of 72 atoms whose images lie 9.7 Å apart. There, at one mean-value k-point, away from Γ, VASP relaxed twelve defect structures with PBEsol, and then, with r²SCAN, the best at each charge that the defect held. A relaxation stops, often at its first step in the second functional, once it is predicted to gain under 4 meV more in the first or 8 meV in the second, and that gain is counted. One that runs out of steps may have up to 50 meV left. The size correction (after Kumagai and Oba) uses a static permittivity of 36 to 53 by axis. Of two sites it is on the one that is lowest at a charge of −1, by 0.25 eV in PBEsol. Its other charges were started only there, and on another site its levels may differ.", "The remaining notes are on the crystal's structure and ground state.", "The gap in r²SCAN is typically 20 to 30% too narrow, by our tests."], "caution": "Some of these results are doubtful; see the notes after them.", "structure": {"cell": {"a": 9.583, "b": 9.702, "c": 11.353}, "sites": [["Sr", "8f", 0.25, 0.25, 0.25], ["Sr", "8g", 0.1734, 0, 0], ["La", "8h", 0, 0.3208, 0], ["Ga", "8i", 0, 0, 0.2486], ["O", "8e", 0.25, 0.25, 0], ["O", "16m", 0, 0.1474, 0.1463], ["O", "16n", 0.1429, 0, 0.356]], "relaxed_in": "r²SCAN", "starting_structure": "a calculated one from the Materials Project"}, "values": {"host_band_gap_eV": 4.99, "stable_charges": [1, 0, -1], "transition_levels": [{"charges": "+1/0", "above_valence_band_eV": null, "below_conduction_band_eV": null}, {"charges": "0/-1", "above_valence_band_eV": 0.86, "below_conduction_band_eV": 4.12, "kind": "hole localised at the defect"}], "formation_energy_with_fermi_level_at_valence_band_top_eV": {"+1": 1.1, "0": 1.45, "-1": 2.31}, "formation_energy_with_fermi_level_in_mid_gap_eV": -0.18, "growth_for_these_energies": {"favours_the_defect": "most", "chemical_potentials_from_elements_at_0_K_eV": {"Li": -2.54, "Sr": -4.85}, "in_equilibrium_with": ["O₂ gas at 1000 K and 1 bar", "solid SrO from the Materials Project", "solid SrLaGaO₄ from the Materials Project", "solid La₃GaO₆ from the Materials Project", "solid LiGaO₂ from the Materials Project"]}, "unpaired_electrons": {"+1": 0, "0": 1, "-1": 0}, "capture_of_a_carrier": {"charge_before": 0, "captures": "electron", "zero_phonon_line_eV": 4.12, "relaxation_energy_eV": 1.14, "mean_phonon_energy_meV": 41, "huang_rhys_factor": 27.9, "classical_barrier_to_nonradiative_capture_eV": 1.94, "emission_peak_if_radiative_eV": 2.98, "emission_width_at_300_K_eV": 0.63}}, "ground_state": {"method": "r²SCAN", "program": "our DFT code", "energy_above_hull_meV_per_atom": 4, "magnetic_order": "none"}, "notes_on_the_results": {"notes": ["Aligned by the mean electrostatic potential, HSE06's valence-band top lies 0.73 eV below r²SCAN's, and its conduction-band bottom 0.28 eV above r²SCAN's, whose gap is 3.98 eV with the supercell's settings. Unless it is said below, a deep level stays put while those edges move, so its depth changes by that edge's shift.", "The level (+1/0) isn't settled, since if the localised hole comes out too deep, it comes out too near the valence band. The crossing (+1/−1) doesn't depend on that, and lies 0.61 eV above the valence-band top. At the level (0/−1) the hole is localised on a single O (one with 2 La and 3 Sr neighbours). Its energy is taken from the orbital that it empties, in the distorted cell with that orbital filled, since r²SCAN would spread it out, and moves with the valence-band top from r²SCAN to HSE06.", "At a charge of −1, it has 3 O at 2.00 Å, where Sr had 8 O at 2.40 to 2.75 Å (of which 5 O are now 2.84 to 3.57 Å away), and lies 0.7 Å off the site. At a charge of +1, it has 5 O at 1.95 to 2.86 Å, where Sr had 8 O at 2.40 to 2.75 Å (of which 3 O are now 3.06 to 3.73 Å away), and lies 0.6 Å off the site, and one O atom has moved 1.7 Å off its site, and two O have formed a bond of 1.51 Å. At a charge of 0 the defect has the localised hole. 81% of its orbital is on one O. The O's 2 bonds to La, of 2.34 to 2.55 Å, lengthen by between 0.08 and 0.23 Å, and its 3 bonds to Sr, of 2.53 to 2.86 Å, lengthen by between 0.05 and 0.13 Å.", "These energies put the crystal 4 meV per atom above its competing phases of other formulas, which is within the functional's error, so it is taken as level with them, which narrows the chemical potentials' range or fixes them.", "At a charge of 0 the defect can capture an electron from the conduction-band bottom, which frees 4.12 eV. The atoms then move, by 3.8 amu^½ Å in mass-weighted distance, and give 1.14 eV to phonons, so the emission peaks at 2.98 eV. Of that relaxation, 0.44 eV is the correction for the cell's size, mostly for the ions' polarisation beyond it. The motion and its forces are only those within the cell. By the forces that set off that motion, the phonons' mean energy is 41 meV, and so the Huang–Rhys factor is 28. That makes the band 0.51 eV wide at half its height in the cold, and 0.63 eV at 300 K. The two states' parabolas cross 1.9 eV up, which is the classical barrier to capture without light. Any error in HSE06's gap passes into these energies. Stiff modes rule the phonons' mean energy, so the Huang–Rhys factor is a lower bound. In our tests in GaN, this method's emission peaks were 0.15 to 0.9 eV too low.", "Much of the conduction-band bottom lies on La, whose 4f levels r²SCAN misplaces, so the defect's levels are less sure than usual.", "By this method a hole also traps itself in the perfect crystal, by 0.60 eV, so no more than the rest of its depth binds it to the defect.", "These numbers aren't settled, and are only for information. Counted from the valence-band top, the runs put the level (+1/0) at 0.35 eV.", "O₂ is taken as no richer than at 1000 K and 1 bar, and all else is at 0 K. With the Fermi level less than 2.68 eV below the conduction-band bottom its energy is below zero, so it would form until it had pushed the Fermi level back.", "The charge 0 is stable by only 0.26 eV, which is within this method's error, so it may not be stable at all. This Li has no valence electron left to give once the defect's charge is −1, so at +1 the further holes are on the host's atoms. Only the nearest neighbours are listed, so longer bonds may be left out. HSE06 often makes so wide a gap too narrow, by a few tenths of an eV or, in the widest, by over 2 eV, so levels may lie further from one edge or both than is given, and one just inside the true gap may be missed. The edges' error also passes into the formation energies of charged states, and of those with a shallow or localised carrier."]}, "run_times": {"this_property": ["Our DFT code, r²SCAN single point (18 atoms, 32 k-points): 14 s on 4 vCPUs (Intel Xeon).", "Our DFT code, HSE06 single point with band energies (18 atoms, 3×3×3 k-mesh, bands at 2 k-points): 72 s on 16 vCPUs (Intel Xeon).", "Our DFT code, r²SCAN single point with band energies (18 atoms, 75 k-points, bands at 4 k-points): 26 s on 4 vCPUs (Intel Xeon).", "Our DFT code, r²SCAN DFPT Γ-point phonons, permittivity and Born charges with their ground state (18 atoms, 32 k-points, further k-points of its own for the field's response): 35 s on 16 vCPUs (AMD EPYC).", "pydefect, finite-size charge corrections, 26 runs: 2 to 3 s each on 4 vCPUs (Intel Xeon), summing to 63 s.", "Its runs, timed or not, include those on the perfect crystal, and any on an element, but not those behind its hull of competing phases."]}}